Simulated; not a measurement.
{"formula": "Ba5Ir2O10", "space_group": "C222_1", "property": "Mössbauer parameters", "of": {"nucleus": "193Ir"}, "method": {"name": "r²SCAN", "program": "dft", "known_error": "These runs use the DFT code's usual PAW data, as the ground state did."}, "notes": ["The hyperfine field rests on the calculated magnetic order, leaves out its orbital and dipolar parts, which can be as large, and isn't given as a value. It has hardly been tested at this nucleus, and may be several times off.", "Spin–orbit coupling is left out, which can move the gradients at and beside Ir. In our tests it moved some heavy elements' by next to nothing, and Bi's in Bi₂Se₃ by over half.", "The gradients are those of the magnetic state, whose order, uneven filling of the orbitals or slight distortion can give a site a gradient or an asymmetry that the structure's symmetry forbids.", "The gradient at Ir depends on how its open d shell is filled, which spin–orbit coupling, left out here, can change. In our tests on four salts of Fe with nearly degenerate d orbitals, the splittings were mostly 1.6 to 3 times too large.", "The remaining notes are on the crystal's structure and ground state.", "The magnetic orders were compared without spin–orbit coupling, which is strong on Ir, and can change which is lowest.", "r²SCAN can choose the wrong magnetic order, or give one to a crystal that really has none."], "caution": "The crystal's structure or ground state is in some doubt; see the notes after the results.", "values": {"sites": {"Ir": {"isomer_shift_mm_per_s": 0.08, "quadrupole_splitting_mm_per_s": 4.83, "Vzz_1e21_V_per_m2": 31.2, "asymmetry": 0.18, "Vzz_axis": "at 39° to its shortest bond (to O)", "contact_hyperfine_field_T": null}}}, "structure": {"cell": {"a": 6.002, "b": 10.365, "c": 17.827}, "sites": [["Ba", "4b", 0, 0.1655, 0.25], ["Ba", "8c", 0.0071, 0.4991, 0.3674], ["Ba", "8c", 0.0231, 0.1629, 0.0155], ["Ir", "8c", 0.0072, 0.1673, 0.6782], ["O", "4a", 0.3689, 0, 0], ["O", "4b", 0, 0.6789, 0.25], ["O", "8c", 0.0203, 0.0118, 0.6192], ["O", "8c", 0.2165, 0.2431, 0.8838], ["O", "8c", 0.2345, 0.0959, 0.7508], ["O", "8c", 0.2416, 0.2392, 0.616]], "relaxed_in": "r²SCAN", "starting_structure": "a guess, made by putting other elements into another crystal's structure, and relaxing or resizing it with learned potentials"}, "ground_state": {"method": "r²SCAN", "program": "dft", "energy_above_hull_meV_per_atom": 0, "magnetic_order": "antiferromagnetic"}, "notes_on_the_results": {"notes": ["The parameters are for atoms at rest. Velocities are for the γ ray of 73 keV. The splitting has the sign of eQVzz, for the ground level's tabulated quadrupole moment Q of +751 mb (Stone, IAEA, INDC(NDS)-0833, 2021).", "At Ir the calculation gives a contact hyperfine field of size 35.0 T.", "By Löwdin's projections in the DFT code, Ir's d orbitals hold 6.83 electrons, and dxy + dx²−y² − (dxz + dyz)/2 − dz² is +0.41, with z along the axis of Vzz. These counts move charge from anions to cations, so they compare only between sites with like neighbours, and to about 0.03 electron. A positive imbalance makes Vzz more positive, but uneven p orbitals, which aren't counted, often outweigh it.", "The isomer shift is against Ir metal, from the density at the nucleus by a straight line that is fitted to the measured shifts of 7 sites. So few sites make the known error itself unsure, and five of them are complex ions, which we calculated in salts of our own choice.", "The remaining notes are on the crystal's structure and ground state.", "The crystal's relaxation began in space group Cmc2_1 with 34 atoms in the primitive cell, and didn't keep that symmetry.", "Without a U, the gap in r²SCAN of a compound with moments on an open d shell can be several times too narrow.", "By the formula's charges, its Ir has four 5d electrons, and in an octahedron spin–orbit coupling usually leaves such an ion with no moment (J = 0). So the real crystal may well have no moments on Ir, and no order of them. In our tests K₂OsBr₆ and Ba₂YIrO₆ kept their moments even with the coupling, though both are really non-magnetic (Warzanowski et al., doi:10.1103/PhysRevB.108.125120, 2023; and Hammerath et al., arXiv:1707.06027, 2017).", "We don't give the band gap with spin–orbit coupling, which is in doubt."]}, "run_times": {"this_property": ["r²SCAN single point with electric field gradients (68 atoms, 40 k-points, spin-polarised): 91 s on 16 vCPUs (Intel Xeon).", "r²SCAN single point (68 atoms, 40 k-points, spin-polarised): 9.1 min on 16 vCPUs (AMD EPYC).", "Together these used 2.8 vCPU-hours."]}}